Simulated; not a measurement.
{"series": "Core levels after adsorption of the β-diketones on bare Ir(111)", "what_changes": "the end groups", "about": "These values are gathered from the members' own records, and the series may have further members that aren't given here. A pair of members is compared in the methods that have both. The methods disagree on it if two put it in opposite orders, each by more than any stated margin, and it's otherwise too close to tell if one is within that margin. Signs are counted likewise. A percentage is null where the mean size is within the margin. Agreement between methods doesn't show that they're right.", "quantities": [{"quantity": "O 1s binding energy from the Fermi level, in eV", "methods_and_checks": ["Plane-wave PAW DFT in VASP 6.6.1, as the difference of total energies with and without a core hole, corrected on a surface for the hole's periodic images. Each functional takes the same structure, which r²SCAN+rVV10 in our DFT code relaxed, mostly from a learned potential's proposal. Each element's binding energies are tied to one measured line, so the functionals' agreement on their size shows little, and it's their changes between members that test them. The runs have a frozen core, and on our test molecules r²SCAN's 2p shifts of Al, Si, P and S were on average 6 to 7% larger than all-electron PySCF's, by up to 0.6 eV, and some metals' were off by as large a share or more. A small shift whose initial- and final-state parts nearly cancel can be off by a larger one. A member with unlike atoms of an element gives the sort that its note names. Unless the quantity names an element, that atom can be of another element from one member to the next, as the one that binds comes first. Outside metals each face has its own zero, its vacuum level, so a change of binding energy between faces includes that of their potentials, and spectra wouldn't show it as it stands. Members can differ in their site and coverage, and their own records have the known errors."], "members": [{"member": "Hacac", "note": "1s of O in Hacac, bonded to C, and to Ir of the surface; its sort is unchecked against measurements", "r²SCAN": 530.32, "RPBE": 530.4, "PBEsol": 530.57}, {"member": "Hhfac", "note": "1s of O in Hhfac, bonded to C, and to Ir of the surface; its sort is unchecked against measurements", "r²SCAN": 530.38, "RPBE": 530.45, "PBEsol": 530.63}], "agreement": {"margin": 0.1, "all methods": {"on_each_member's_sign": {"agree": 2, "disagree": 0}, "on_each_pair's_order": {"agree": 0, "disagree": 0, "too_close_to_tell": 1}}, "RPBE against r²SCAN": {"on_each_member's_sign": {"agree": 2, "disagree": 0}, "on_each_pair's_order": {"agree": 0, "disagree": 0, "too_close_to_tell": 1}, "mean_difference": 0.075, "mean_absolute_difference_as_percent_of_the_mean_size": 0.0, "mean_absolute_difference_in_changes_between_members_as_percent_of_their_mean_size": null}, "PBEsol against r²SCAN": {"on_each_member's_sign": {"agree": 2, "disagree": 0}, "on_each_pair's_order": {"agree": 0, "disagree": 0, "too_close_to_tell": 1}, "mean_difference": 0.25, "mean_absolute_difference_as_percent_of_the_mean_size": 0.0, "mean_absolute_difference_in_changes_between_members_as_percent_of_their_mean_size": null}}}, {"quantity": "shift of the named atom's line from the free molecule's, in eV", "methods_and_checks": ["Plane-wave PAW DFT in VASP 6.6.1, as the difference of total energies with and without a core hole, corrected on a surface for the hole's periodic images. Each functional takes the same structure, which r²SCAN+rVV10 in our DFT code relaxed, mostly from a learned potential's proposal. Each element's binding energies are tied to one measured line, so the functionals' agreement on their size shows little, and it's their changes between members that test them. The runs have a frozen core, and on our test molecules r²SCAN's 2p shifts of Al, Si, P and S were on average 6 to 7% larger than all-electron PySCF's, by up to 0.6 eV, and some metals' were off by as large a share or more. A small shift whose initial- and final-state parts nearly cancel can be off by a larger one. A member with unlike atoms of an element gives the sort that its note names. Unless the quantity names an element, that atom can be of another element from one member to the next, as the one that binds comes first. Outside metals each face has its own zero, its vacuum level, so a change of binding energy between faces includes that of their potentials, and spectra wouldn't show it as it stands. Members can differ in their site and coverage, and their own records have the known errors."], "members": [{"member": "Hacac", "note": "1s of O in Hacac, bonded to C, and to Ir of the surface; counted from free Hacac's O bonded to C; its sort is unchecked against measurements", "RPBE": -1.38, "PBEsol": -1.11}, {"member": "Hhfac", "note": "1s of O in Hhfac, bonded to C, and to Ir of the surface; counted from free Hhfac's O bonded to C; its sort is unchecked against measurements", "RPBE": -2.9, "PBEsol": -2.67}]}, {"quantity": "C 1s binding energy from the Fermi level, in eV", "methods_and_checks": ["Plane-wave PAW DFT in VASP 6.6.1, as the difference of total energies with and without a core hole, corrected on a surface for the hole's periodic images. Each functional takes the same structure, which r²SCAN+rVV10 in our DFT code relaxed, mostly from a learned potential's proposal. Each element's binding energies are tied to one measured line, so the functionals' agreement on their size shows little, and it's their changes between members that test them. The runs have a frozen core, and on our test molecules r²SCAN's 2p shifts of Al, Si, P and S were on average 6 to 7% larger than all-electron PySCF's, by up to 0.6 eV, and some metals' were off by as large a share or more. A small shift whose initial- and final-state parts nearly cancel can be off by a larger one. A member with unlike atoms of an element gives the sort that its note names. Unless the quantity names an element, that atom can be of another element from one member to the next, as the one that binds comes first. Outside metals each face has its own zero, its vacuum level, so a change of binding energy between faces includes that of their potentials, and spectra wouldn't show it as it stands. Members can differ in their site and coverage, and their own records have the known errors."], "members": [{"member": "Hacac", "note": "1s of C in Hacac, bonded to O and 2 C, and to Ir of the surface; the mean of 1 at 285.11 and 1 at 285.77 in r²SCAN; its sort is unchecked against measurements", "r²SCAN": 285.44, "RPBE": 285.46, "PBEsol": 285.6}, {"member": "Hhfac", "note": "1s of C in Hhfac, bonded to O and 2 C, and to Ir of the surface; the mean of 1 at 285.35 and 1 at 286.00 in r²SCAN; its sort is unchecked against measurements", "r²SCAN": 285.68, "RPBE": 285.68, "PBEsol": 285.82}], "agreement": {"margin": 0.1, "all methods": {"on_each_member's_sign": {"agree": 2, "disagree": 0}, "on_each_pair's_order": {"agree": 1, "disagree": 0}}, "RPBE against r²SCAN": {"on_each_member's_sign": {"agree": 2, "disagree": 0}, "on_each_pair's_order": {"agree": 1, "disagree": 0}, "mean_difference": 0.01, "mean_absolute_difference_as_percent_of_the_mean_size": 0.0, "mean_absolute_difference_in_changes_between_members_as_percent_of_their_mean_size": 8.3}, "PBEsol against r²SCAN": {"on_each_member's_sign": {"agree": 2, "disagree": 0}, "on_each_pair's_order": {"agree": 1, "disagree": 0}, "mean_difference": 0.15, "mean_absolute_difference_as_percent_of_the_mean_size": 0.1, "mean_absolute_difference_in_changes_between_members_as_percent_of_their_mean_size": 8.3}}}, {"quantity": "shift from the substrate's own line, of a surface atom that the species has changed, in eV", "methods_and_checks": ["Plane-wave PAW DFT in VASP 6.6.1, as the difference of total energies with and without a core hole, corrected on a surface for the hole's periodic images. Each functional takes the same structure, which r²SCAN+rVV10 in our DFT code relaxed, mostly from a learned potential's proposal. Each element's binding energies are tied to one measured line, so the functionals' agreement on their size shows little, and it's their changes between members that test them. The runs have a frozen core, and on our test molecules r²SCAN's 2p shifts of Al, Si, P and S were on average 6 to 7% larger than all-electron PySCF's, by up to 0.6 eV, and some metals' were off by as large a share or more. A small shift whose initial- and final-state parts nearly cancel can be off by a larger one. A member with unlike atoms of an element gives the sort that its note names. Unless the quantity names an element, that atom can be of another element from one member to the next, as the one that binds comes first. Outside metals each face has its own zero, its vacuum level, so a change of binding energy between faces includes that of their potentials, and spectra wouldn't show it as it stands. Members can differ in their site and coverage, and their own records have the known errors."], "members": [{"member": "Hacac", "note": "4f7/2 of surface Ir bonded to 9 Ir, and to O of the species; its sort is unchecked against measurements", "r²SCAN": -0.32, "RPBE": -0.33, "PBEsol": -0.31}, {"member": "Hhfac", "note": "4f7/2 of surface Ir bonded to 9 Ir, and to O of the species; its sort is unchecked against measurements", "r²SCAN": -0.36, "RPBE": -0.37, "PBEsol": -0.34}], "agreement": {"margin": 0.1, "all methods": {"on_each_member's_sign": {"agree": 2, "disagree": 0}, "on_each_pair's_order": {"agree": 0, "disagree": 0, "too_close_to_tell": 1}}, "RPBE against r²SCAN": {"on_each_member's_sign": {"agree": 2, "disagree": 0}, "on_each_pair's_order": {"agree": 0, "disagree": 0, "too_close_to_tell": 1}, "mean_difference": -0.01, "mean_absolute_difference_as_percent_of_the_mean_size": 2.9, "mean_absolute_difference_in_changes_between_members_as_percent_of_their_mean_size": null}, "PBEsol against r²SCAN": {"on_each_member's_sign": {"agree": 2, "disagree": 0}, "on_each_pair's_order": {"agree": 0, "disagree": 0, "too_close_to_tell": 1}, "mean_difference": 0.015, "mean_absolute_difference_as_percent_of_the_mean_size": 4.4, "mean_absolute_difference_in_changes_between_members_as_percent_of_their_mean_size": null}}}]}